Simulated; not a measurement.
{"formula": "GdTiSbO6", "space_group": "P312", "property": "Bader charges", "method": {"name": "r²SCAN, with Bader's analysis of the density", "program": "our DFT code", "known_error": "In our tests on over 100 crystals, our DFT code's and VASP's mean charges of an element differed by 0.01 e in the median, and by about 0.3 e at most, in perchlorates, where our DFT code's match a calculation with all the electrons."}, "notes": ["A Bader charge is not an oxidation state: in a salt it's usually smaller, and in an alloy it also counts how the atoms share the space.", "Our own script averages the atoms' charges, and gives any maximum of the density on a bond between two like atoms of a non-metal or metalloid to those atoms.", "The values leave out spin–orbit coupling.", "The remaining notes are on the crystal's structure and ground state.", "In a wide-gap oxide of Ti, V, Nb, Ta, Mo or W, the gap in r²SCAN is typically 0 to 15% below the measured edge of absorption, by our tests.", "r²SCAN can choose the wrong magnetic order, or give one to a crystal that really has none."], "caution": "The crystal's structure or ground state is in some doubt; see the notes after the results.", "structure": {"cell": {"a": 5.187, "c": 4.938}, "sites": [["Gd", "1a", 0, 0, 0], ["Ti", "1d", "1/3", "2/3", 0.5], ["Sb", "1f", "2/3", "1/3", 0.5], ["O", "6l", 0.0019, 0.366, 0.2811]], "relaxed_in": "r²SCAN", "starting_structure": "a calculated one, made by putting other elements into a structure from the Materials Project or the Crystallography Open Database and relaxing it with the learned potential PET-OMat"}, "values": {"mean_charges_e": {"Gd": 2.3, "Ti": 2.36, "Sb": 3.07, "O": -1.29}, "mean_basin_volumes_Å3": {"Gd": 15.1, "Ti": 6.8, "Sb": 8.8, "O": 14.1}}, "ground_state": {"method": "r²SCAN", "program": "our DFT code", "energy_above_hull_meV_per_atom": 15, "magnetic_order": "ferromagnetic", "kind_of_order_is_decided_in_this_method": false}, "notes_on_the_results": {"notes": ["The remaining notes are on the crystal's structure and ground state.", "The magnetic order is undecided, since the lowest states are too close to rank with confidence."]}, "run_times": {"this_property": ["Our DFT code, r²SCAN single point with Bader charges (9 atoms, 8×8×8 k-mesh, spin-polarised): 2.8 min on 4 vCPUs (Intel Xeon)."]}}